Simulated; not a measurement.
{"formula": "KNaTe", "space_group": "Pnma", "property": "spin–orbit splittings at the band edges", "method": {"name": "r²SCAN with spin–orbit coupling", "program": "dft", "known_error": "In our tests on 11 semiconductors with no atom heavier than tellurium, r²SCAN's split-off energies were typically 5% under the measured ones (in Carrier and Wei, arXiv:cond-mat/0403409), while its gaps are usually too narrow, and its spin splittings have had only one test against measurement (Sakano et al., arXiv:1205.3005)."}, "notes": ["The bands, and so the gap, were made self-consistent with spin–orbit coupling, with no atom moved.", "The crystal has an inversion, which with time reversal keeps every level twofold, so no band's spins are split.", "The remaining notes are on the crystal's structure and ground state.", "The gap in r²SCAN+rVV10 is typically 20 to 30% too narrow, by our tests.", "With spin–orbit coupling a gap in r²SCAN+rVV10 is usually too narrow, so it needn't be nearer the real one than the gap without."], "caution": "Some of these results are doubtful; see the notes after them.", "structure": {"cell": {"a": 8.491, "b": 5.106, "c": 9.186}, "sites": [["K", "4c", 0.0113, 0.25, 0.1892], ["Na", "4c", 0.1473, 0.25, 0.5747], ["Te", "4c", 0.2767, 0.25, 0.8952]], "relaxed_in": "r²SCAN+rVV10", "starting_structure": "a measured one from the Crystallography Open Database"}, "values": {"r²SCAN_gap_without_the_coupling_eV": 2.72, "r²SCAN_gap_with_the_coupling_eV": 2.52, "valence_top_at": "Γ", "conduction_bottom_at": "Γ", "valence_spin_splitting_meV": 0, "valence_spin_splitting_coefficient_α_eV_Å": 0, "conduction_spin_splitting_meV": 0, "conduction_spin_splitting_coefficient_α_eV_Å": 0}, "ground_state": {"method": "r²SCAN+rVV10", "program": "dft", "energy_above_hull_meV_per_atom": 0, "magnetic_order": "none"}, "notes_on_the_results": {"notes": ["Without the coupling, the valence edge at Γ has three levels within 116 meV. With it, the second pair of levels there lies 75 meV lower than the first, and the third 371 meV lower. The closest fit to one threefold level has a split-off energy of 323 meV. That doesn't count as a value, since without the coupling another level lies only 218 meV beyond them, and may be among those pairs.", "Without the coupling, the conduction edge isn't a threefold level that lies clear of the other bands, so it gets no split-off energy.", "The remaining notes are on the crystal's structure and ground state.", "An estimate puts this formula's other structure higher. It rests on a stored DFT result in the DFT code's r²SCAN, shifted by a fit to the scale of the DFT code's r²SCAN+rVV10. Only the shift depends on a structure that a learned potential relaxed."]}, "run_times": {"this_property": ["r²SCAN single point, 2 runs (12 atoms): 6 s (24 k-points) and 15 s (90 k-points) on 4 vCPUs (Intel Xeon).", "r²SCAN single point with band energies (12 atoms, 24 k-points, bands at 54 k-points): 7 s on 16 vCPUs (Intel Xeon).", "r²SCAN single point with band energies (12 atoms, 24 k-points, bands at 4 k-points): 9 s on 4 vCPUs (Intel Xeon).", "r²SCAN+SOC single point with band energies (12 atoms, 24 k-points, with a search for the band edges): 5.4 min on 16 vCPUs (AMD EPYC).", "Together these used 90 vCPU-minutes."]}}